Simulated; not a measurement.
{"formula": "K2PuAl2Sb4", "space_group": "C2/m", "property": "magnetic ordering temperature, exchange couplings and magnons", "method": {"name": "r²SCAN linear response, with a classical Monte Carlo", "program": "The DFT code and UppASD 6.0.2", "known_error": "Our tests had too few crystals with such spins to give its error."}, "notes": ["These values belong to the calculated collinear order, which may well not be the real one, and another order would have others.", "The spins are turned slightly, with all the electrons free to relax, and the energy is mapped on E = −Σ J e·e over pairs of unit vectors, so a positive J favours parallel spins.", "The response is on a k-mesh of 64 points, with 192 empty bands and a smearing of 0.05 eV.", "The Curie–Weiss temperature is much rougher than an ordering temperature, and can have the wrong sign where couplings compete.", "With the same couplings, quantum spins S would have mean-field and Curie–Weiss temperatures (S + 1)/S times as large as these classical ones.", "The remaining notes are on the crystal's structure and ground state.", "A partly filled 5f shell has several states in r²SCAN, and a calculation can end in one that is up to 0.1 eV per atom above the lowest, with another gap and another ranking of the magnetic orders.", "The ground state's two gaps alone don't show whether spin–orbit coupling has inverted the bands.", "r²SCAN+rVV10 can choose the wrong magnetic order, or give one to a crystal that really has none."], "caution": "Some of these results are doubtful; see the notes after them.", "values": {"neel_temperature_K": null}, "structure": {"cell": {"a": 16.384, "b": 4.361, "c": 8.379, "beta": 108.39}, "sites": [["K", "4i", 0.1307, 0, 0.5538], ["Pu", "2a", 0, 0, 0], ["Al", "4i", 0.3292, 0, 0.0235], ["Sb", "4i", 0.2055, 0, 0.1851], ["Sb", "4i", 0.4853, 0, 0.2494]], "relaxed_in": "r²SCAN+rVV10", "starting_structure": "a calculated one from the Alexandria database"}, "ground_state": {"method": "r²SCAN+rVV10", "program": "dft", "energy_above_hull_meV_per_atom": 42, "magnetic_order": "antiferromagnetic"}, "notes_on_the_results": {"notes": ["Because of the f moments of Pu, none of the figures below is given as a value.", "In this calculation it is an insulator, with a gap of 0.12 eV. That is judged on a k-mesh, between whose points so narrow a gap may close. Its spins are Pu 4.71 μB, with what they induce around them. Spin–orbit coupling is left out, and the functional describes the f moments of Pu badly, so what follows may be far from the truth.", "The chief couplings in meV, each with the first atom's number of such neighbours and how their spins lie: Pu–Pu −14.3 (2 at 4.36 Å, opposed), −2.4 (2 at 8.38 Å, opposed), −2.7 (2 at 8.48 Å, opposed), 0.0 (2 at 8.48 Å, parallel), −10.3 (2 at 8.72 Å, parallel), −1.0 (2 at 9.45 Å, parallel), +0.8 (2 at 9.45 Å, parallel). They are chosen by strength, number and nearness, and the strongest left out is Pu–Pu +2.4 (2 at 13.08 Å, opposed).", "All of one atom's couplings add up to: Pu +20.3 meV. In such a sum each counts as positive where it favours this order. The model fades them out between 7 and 14 Å, and each sum is of the faded ones, though the chief couplings are given whole. Pairs that the crystal's symmetry relates have different couplings in this order, which no Heisenberg model on a rigid lattice would give. The couplings are therefore averaged, and then add up to: Pu +15.2 meV. In the model, parallel spins lie 35 meV per spin above this order, with the structure held.", "Cooled in UppASD, the model ends in a spiral or canted state, 7.9 meV per spin below this order. That gain is 50.8% of the cooled state's energy. In that state the Pu–Pu pairs at 4.36 Å that are opposed in this order have a mean cosine of −0.38, and the Pu–Pu pairs at 8.72 Å that are parallel in this order have a mean cosine of −0.71. That is for the averaged couplings. With those that were calculated, a small turn lowers this order's energy markedly, so a canted state or another order may lie lower.", "In a classical Monte Carlo (UppASD) the cooled state orders at 56 K, against 118 K in mean field. That state isn't the collinear order that was calculated. Couplings from small turns may not hold so far from the calculated order, so they suggest only that turning some spins would lower it. The order's stiffness depends on distant couplings, which fade out of the model between 7 and 14 Å, so the Monte Carlo's figure is rough. The Curie–Weiss temperature is −214 K for these classical spins.", "The remaining notes are on the crystal's structure and ground state.", "The ground state's moments on plutonium are the spins alone, without the orbital moments that spin–orbit coupling brings. The real moments on plutonium, and their order, may be quite different, or they may vanish.", "In r²SCAN+rVV10, a gap as narrow as this crystal's is often half the real one, or less."]}, "run_times": {"this_property": ["r²SCAN single point (18 atoms, 36 k-points, spin-polarised, light settings): 55 s on 16 vCPUs (Intel Xeon).", "r²SCAN single point with exchange couplings (18 atoms, 4×4×4 k-mesh, spin-polarised): 17 min on 32 vCPUs (Intel Xeon).", "UppASD, classical Heisenberg Monte Carlo temperature scan with the model's ground state (2 spins and 40 couplings per cell, supercells of some thousands of spins): 37 s on 16 vCPUs (AMD EPYC).", "Together these used 9.5 vCPU-hours."]}}